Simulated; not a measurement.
{"formula": "HfZr2Zn", "space_group": "P4/mmm", "property": "optical response and colour of a metal", "method": {"name": "r²SCAN", "program": "dft", "known_error": "In our tests on 21 metals, its reflectance near 633 nm missed the measured one by 4 percentage points in the median, but by 19 to 28 in copper, TiN and AuAl₂, and in an earlier test by 38 in VN."}, "notes": ["The spectrum is that of independent particles, without local fields or spin–orbit coupling. The free electrons' damping isn't calculated, but taken as 0.1 eV. The transitions between bands are smeared by 0.1 eV, and their lifetimes, which would smooth peaks and dips, are left out.", "A reflectance is a flat surface's at normal incidence, and the colour is that of its mirror reflection in daylight. They and ε are means over polarisations. The film is free-standing and has that mean ε, and the sunlight is AM1.5G. The sphere is far smaller than the wavelength, and a value for a range is a mean over photon energy. The dip is the lowest clear local minimum from 390 to 750 nm, and its place is only rough.", "The lowest plasmon is taken as the first energy at which ε₁ rises through zero with an ε₂ under 2, or under 5 if that zero is sharp. The strongest peak of energy loss can lie far higher. Over 8 eV ε₁ often grazes zero, so the plasmon can be many eV wide, and another zero could have counted. Its energy hasn't been tested against measurement."], "structure": {"cell": {"a": 3.212, "c": 8.07}, "sites": [["Hf", "1a", 0, 0, 0], ["Zr", "2h", 0.5, 0.5, 0.2719], ["Zn", "1b", 0, 0, 0.5]], "relaxed_in": "r²SCAN", "starting_structure": "a calculated one from the Alexandria database"}, "values": {"unscreened_plasma_energy_of_free_electrons_eV": 4.22, "least_unscreened_plasma_energy_over_polarisations_eV": 3.23, "polarisation_of_plasmon_and_onset": "across c", "lowest_plasmon_eV": 16.2, "interband_onset_eV": null, "reflectance_percent": {"450 nm": 44, "550 nm": 59, "633 nm": 64, "650 nm": 64}, "permittivity_at_633_nm": {"ε1": -8.4, "ε2": 25}, "dip_in_reflectance": {"wavelength_nm": 460, "reflectance_percent": 43}, "interband_ε2": {"0.5 eV": 37, "0.75 eV": 35, "1 eV": 34, "1.25 eV": 31, "1.5 eV": 32, "2 eV": 23, "3 eV": 15, "5 eV": 10}, "plasmonic_quality_−ε1/ε2_at_633_nm": 0.34, "colour_CIELAB": {"L*": 81, "a*": 1, "b*": 14, "C*": 14}, "sunlight_absorbed_by_an_opaque_piece_percent": 41, "daylight_through_a_10_nm_film_percent": 26, "width_of_hyperbolic_range_eV": 0.0, "absorption_of_a_small_sphere_in_water_um2_per_um3": {"400 to 700 nm": 16, "700 to 1350 nm": 4.4}, "mean_interband_ε2_from_800_to_2500_nm": 33}, "ground_state": {"method": "r²SCAN", "program": "dft", "energy_above_hull_meV_per_atom": 34, "magnetic_order": "none"}, "notes_on_the_results": {"notes": ["The free electrons' plasma energy is 4.22 eV (4.6 across c and 3.2 along c). The plasmon is given for light polarised across c, where the crystal conducts best. That polarisation's ε₁ first rises through zero at 1.16 eV, but with an ε₂ of 28 that is too damped to count as a plasmon. The lowest zero that is sharp, or has little loss, is the plasmon at 16.20 eV.", "Up to 8 eV, the mean ε₂ of the transitions between bands has local peaks of 15 at 3.0 eV and 11 at 4.8 eV. For light polarised across c, the ε₂ of the transitions between bands is already over 1 at 0.3 eV, the lowest energy that is looked at, so no onset is given. A clear window, in which it stays under 1 just above the plasmon, is looked for only where the plasmon lies under 5 eV.", "At 633 nm, depending on the polarisation, it reflects 62% across c and 68% along c, a contrast of 6 points.", "Between 0.5 and 5 eV, a small sphere of it in water absorbs with its most prominent peak at 4.26 eV, where its cross-section for each volume is 55 μm² per μm³ and ε is −2.4 + 7.4i for the polarisation that absorbs most. The sphere's plasmon needs ε₁ near −3.5 and a small ε₂.", "From 0.62 eV to 1.16 eV, ε₁ is negative for one polarisation and positive for another, and that is the widest of several such stretches. But to count as hyperbolic it has to be larger in size than ε₂ in both, and no such range is 0.05 eV wide. Within that stretch it comes nearest at 0.72 eV, where ε is −14 + 35i across c and 4.7 + 50i along c."]}, "run_times": {"this_property": ["r²SCAN single point with independent-particle optics (4 atoms, 726 k-points, 363-point k-mesh for the optics, 73 bands, k·p interpolation between the k-points): 33 s on 4 vCPUs (AMD EPYC)."]}}